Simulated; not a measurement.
{"formula": "BaSr3Si2", "space_group": "Pmc2_1", "property": "band gap under pressure", "method": {"name": "r²SCAN, from cells of slightly less and more volume with the shape and atoms relaxed, at 0 K", "program": "dft", "known_error": "In our tests of r²SCAN on nine mostly stiff crystals without moments, the gap's dE/d ln V was on average 1.0 eV from the measured one and its dE/dP 7 meV per GPa, though a soft crystal's error per GPa can be many times that."}, "caution": "The crystal's structure or ground state is in some doubt; see the notes after the results.", "structure": {"cell": {"a": 5.198, "b": 9.618, "c": 8.353}, "sites": [["Ba", "2a", 0, 0.0756, 0], ["Sr", "2a", 0, 0.3314, 0.3726], ["Sr", "2b", 0.5, 0.174, 0.6678], ["Sr", "2b", 0.5, 0.4254, 0.0439], ["Si", "2a", 0, 0.3547, 0.7589], ["Si", "2b", 0.5, 0.1516, 0.2786]], "relaxed_in": "r²SCAN", "starting_structure": "a calculated one from the Alexandria database"}, "values": {"gap_slope_with_pressure_meV_per_GPa": -43.9, "gap_slope_with_log_volume_eV": 1.3, "least_direct_gap_slope_with_log_volume_eV": 1.3, "hydrostatic_bulk_modulus_GPa": 29.6}, "ground_state": {"method": "r²SCAN", "program": "dft", "energy_above_hull_meV_per_atom": 4, "band_gap_eV": 0.34, "magnetic_order": "none"}, "notes_on_the_results": {"notes": ["With 1% less and more volume (steps of 0.01 in ln V), and the shape and atoms relaxed, the pressure changes by +0.30 and −0.29 GPa, which is a bulk modulus of 29.6 GPa. Each 1% of volume changes a by 0.31%, b by 0.27% and c by 0.42%.", "The r²SCAN gap changes by −13 meV when squeezed and by +13 meV when stretched, so dE/d ln V is 1.30 eV and dE/dP is −43.9 meV per GPa.", "The gap stays direct, so the least direct gap has nearly the same slope.", "The remaining notes are on the crystal's structure and ground state.", "In r²SCAN, a gap as narrow as this crystal's is often half the real one, or less."]}, "run_times": {"this_property": ["r²SCAN relaxation in a fixed cell, 6 runs (12 atoms, 90 k-points): from 10 s (1 step) to 41 s (4 steps) on 16 vCPUs, summing to 1.9 min.", "r²SCAN single point with band energies, 3 runs (12 atoms, 60 k-points, bands at 52 k-points): 14 to 18 s each on 16 vCPUs, summing to 50 s.", "Together these used 45 vCPU-minutes."]}}